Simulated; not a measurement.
{"formula": "NiCo4VS8", "space_group": "R3m", "property": "vacancy", "of": {"defect": "V vacancy", "ends_as": "Co on V's site, 4.1 Å from a vacancy of Co", "charge": 0}, "method": {"name": "r²SCAN supercell, relaxed in a fixed cell", "program": "dft", "known_error": "In 25 pure metals the vacancy's energy was 0.3 eV from the measured one on average and up to 1.1 eV off, and five vacancies other than O's in compounds with a gap were 0.2 to 1.1 eV too low; no alloy or metallic compound was checked, and of magnetic compounds only two oxides, whose O vacancies were 0.3 and 0.9 eV too high."}, "notes": ["It is in an antiferromagnetic supercell of 112 atoms that repeats every 13.1 Å.", "In the compound the chemical potential of V is at most its element's, and wherever it is lower, the vacancy costs less by as much.", "This functional tends to spread holes that may really be localised, with a distortion and a deep level, and no starting structure was made to localise a single one.", "Only the neutral defect was calculated, though in a crystal with a gap a charged one may cost less.", "The remaining notes are on the crystal's structure and ground state.", "r²SCAN's large moments can open a gap in a chalcogenide or pnictide of Fe, Co or Ni that is really a metal, as FeSe is, though a real gap may also be over twice as wide.", "r²SCAN can choose the wrong magnetic order, or give one to a crystal that really has none."], "caution": "Some of these results are doubtful; see the notes after them.", "structure": {"cell": {"a": 6.792, "c": 15.789}, "sites": [["Ni", "3a", 0, 0, 0], ["Co", "3a", 0, 0, 0.2437], ["Co", "9b", 0.1697, 0.8303, 0.4551], ["V", "3a", 0, 0, 0.6521], ["S", "3a", 0, 0, 0.3834], ["S", "3a", 0, 0, 0.864], ["S", "9b", 0.1661, 0.8339, 0.7149], ["S", "9b", 0.1839, 0.8161, 0.2041]], "relaxed_in": "r²SCAN", "starting_structure": "a calculated one from the Alexandria database"}, "values": {"formation_energy_with_its_atom_put_in_its_element_eV": 3.3, "the_same_with_no_atom_moved_eV": 5.06, "element_as": "bcc V (space group Im-3m)", "change_of_net_moment_muB": null}, "ground_state": {"method": "r²SCAN", "program": "dft", "energy_above_hull_meV_per_atom": 29, "magnetic_order": "antiferromagnetic", "kind_of_order_is_decided_in_this_method": false}, "notes_on_the_results": {"notes": ["Relaxing moves the nearest atoms: 6 S by between 0.21 Å inwards and 0.04 Å outwards. One Co atom moves into the empty site and leaves its own, so the defect is an antisite, 4.1 Å from a vacancy of Co. The distances that shorten by 0.4 Å or more, to under 3.6 Å, are 2 Co–S from 4.03 to 2.23 Å, 2 Co–S from 5.08 to 2.25 Å, 1 Co–S from 6.27 to 2.26 Å, 3 Co–Co from 6.17 to 3.31 Å and 3 Co–Co from 3.90 to 3.32 Å.", "It has a net moment of 1.83 μB. This cell's electrons don't divide between the spins in whole numbers, as a lone defect's would, so its moment is unsure. The crystal's gap in r²SCAN is 0.15 eV, and the vacancy leaves 4.0 holes in the valence band or near it. Electrons or holes crowd the band of so small a cell, and an estimate of that, 0.11 eV, has been taken off the energy. Even so, the vacancy's energy can lie 0.5 eV from a lone one's.", "A learned potential (PET-OMat) gave DFT its first guess, and found no other low minimum by pushing the atoms around this vacancy. Ten further starting structures for DFT had a new bond or two between the vacancy's anions, or one anion moved into the empty site. Those gave no clearly lower form. The potential also relaxed nearby atoms of other elements into the empty site. Only its lowest result was a further starting structure for DFT, with one Co moved in from 4.1 Å away, though the nearest Co lies at 2.9 Å. That led to the lowest form. No run began with a new bond between the anions around the site that the Co left, which might lower the form with the moved Co. A form with the site still empty could persist behind a barrier, which wasn't calculated. Such a search can miss a still lower form. Also relaxed: the same site from its first guess, 1.39 eV higher (its largest move is Ni's 0.17 Å); the same site from a starting structure with an anion in the empty site, 3.00 eV higher (its largest move is S's 1.94 Å and its shortest new contact is S–S at 2.26 Å); the same site from a starting structure with an anion in the empty site, 3.04 eV higher (its largest move is S's 1.93 Å and its shortest new contact is S–S at 2.26 Å). Part of that comparison is only on the relaxation's coarser k-points.", "The remaining notes are on the crystal's structure and ground state.", "The magnetic order is undecided, since the states that were compared may fill their orbitals differently."]}, "run_times": {"this_property": ["The learned potential PET-OMat, relaxations of a supercell with a vacancy (111 atoms, 1 defect position): 60 s on 16 vCPUs (AMD EPYC).", "r²SCAN relaxation in a fixed cell, 11 runs (111 atoms, 6 k-points, spin-polarised): from 3.5 min (9 steps) to 12 min (17 steps) on 16 vCPUs, summing to 61 min.", "r²SCAN single point, 15 runs (spin-polarised): from 47 s (28 atoms, 108 k-points) to 4.2 min (111 atoms, 3×3×3 k-mesh) on 16 vCPUs, summing to 28 min.", "r²SCAN relaxation in a fixed cell, 2 runs (6 k-points, spin-polarised, 5 steps): 6.5 min (112 atoms) and 15 min (111 atoms) on 16 vCPUs (Intel Xeon).", "r²SCAN single point, 4 runs (111 atoms, spin-polarised): from 4.1 min (6 k-points) to 11 min (3×3×3 k-mesh) on 16 vCPUs (Intel Xeon), summing to 32 min.", "Together these used 38 vCPU-hours.", "Its runs, timed or not, include those on the perfect crystal, but not any shared ones behind its element's energy.", "Besides those, the learned potential PET-OMat, relaxations with an atom of another element moved into the empty site: 26 min on 16 vCPUs (AMD EPYC), for 64 vacancies at once."]}}